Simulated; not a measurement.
{"formula": "Sc2VGaC", "space_group": "P4/mmm", "property": "plasma frequency and Fermi velocity", "method": {"name": "r²SCAN", "program": "The DFT code and BoltzTraP2 26.3.1", "known_error": "In our tests on 28 metals, its plasma frequencies missed the measured ones by 13% in the median and were mostly too high, most of all in the magnets Fe and FeSn, at 1.7 and 2.6 times the measured."}, "notes": ["BoltzTraP2 interpolated the bands from 576 irreducible k-points. The sums over the Fermi surface are at 300 K, without spin–orbit coupling. The plasma frequency is Drude's, unscreened. All electrons are taken to have one mean free path λ, which isn't calculated. Correlations that make electrons heavier are left out.", "These are the figures of the magnetic order that is given, and can change much with that order.", "The remaining notes are on the crystal's structure and ground state.", "r²SCAN can give a metal moments that are too large, or that the real one lacks, and can choose the wrong order."], "values": {"plasma_frequency_eV": 2.32, "rms_fermi_velocity_1e5_m_per_s": 3.39, "resistivity_times_mean_free_path_1e-16_ohm_m2": 32.7, "lowest_plasma_frequency_eV": 2.19, "highest_plasma_frequency_eV": 2.55, "resistivity_times_mean_free_path_along_best_axis_1e-16_ohm_m2": 27.5, "resistivity_times_mean_free_path_along_worst_axis_1e-16_ohm_m2": 36.1, "spin_polarisation_of_current_percent": 50}, "structure": {"cell": {"a": 4.489, "c": 4.002}, "sites": [["Sc", "2e", 0, 0.5, 0.5], ["V", "1a", 0, 0, 0], ["Ga", "1c", 0.5, 0.5, 0], ["C", "1b", 0, 0, 0.5]], "relaxed_in": "r²SCAN", "starting_structure": "a calculated one from the Alexandria database"}, "ground_state": {"method": "r²SCAN", "program": "dft", "energy_above_hull_meV_per_atom": 47, "magnetic_order": "ferromagnetic"}, "notes_on_the_results": {"notes": ["The plasma frequency is 2.19 eV in the ab plane and 2.55 along c, with a root mean square of 2.32.", "The resistivity times λ is 36.1 × 10⁻¹⁶ Ω m² in the ab plane and 27.5 along c, with a harmonic mean of 32.7.", "The mean plasma frequency is 2.01 eV for the majority spin and 1.15 eV for the minority spin, which add in squares. In these sums the two spins have 0.17 and 0.12 states per eV and atom, with root-mean-square velocities of 3.82 and 2.64 × 10⁵ m/s. With one relaxation time, the current's spin polarisation is 50%, in favour of the majority spin."]}, "run_times": {"this_property": ["r²SCAN single point with band energies (5 atoms, 1,024 k-points, bands at 100 k-points, spin-polarised): 39 s on 4 vCPUs (Intel Xeon).", "r²SCAN single point with band energies, 4 runs (5 atoms, 1,024 k-points, spin-polarised): from 7 s (bands at 576 k-points) to 11 s (bands at 245 k-points) on 16 vCPUs (AMD EPYC), summing to 33 s.", "BoltzTraP2, band interpolation and Boltzmann transport, 3 runs (5 atoms, 7 bands): from 3 s (100 irreducible k-points) to 4 s (576 irreducible k-points) on 4 vCPUs (AMD EPYC), summing to 10 s.", "Together these used 12 vCPU-minutes."]}}